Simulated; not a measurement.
{"formula": "FeCoIr2", "space_group": "P4/mmm", "property": "magnetic ground state among collinear orders", "method": {"name": "r²SCAN", "program": "dft", "known_error": "On metals of V to Ni other than oxides and halides in our tests, it told rightly whether a magnet has a net moment or is an antiferromagnet in 82 of 96, made strong magnets' net moments 14% too large on average, and gave moments to 13 of 22 that have no magnetic order. Its competing phases and elements may have used any of our builds. Put on one zero, their energies agreed within 0.13 meV per atom in nine of ten, but about one magnetic run in fifty ended in another state."}, "notes": ["The moments are spins alone, and a site's is that within a sphere whose radius is about 0.4 of its atom's shortest bond.", "The values with spin–orbit coupling rest on a further run, with no atom moved and the spins started along c. All the others leave it out.", "r²SCAN puts the magnetic metals Cr, Fe and Co too low in energy beside many of their compounds, so one that has been made can seem unstable, most of all where that element is among its competing phases.", "Plain r²SCAN's moments in the antiferromagnetic metals that we tested were about right where the measured ones are large, but 1 to 2 μB too high where those are about 2 μB or less. Plain r²SCAN also gives moments, small or large, to many metals that have no magnetic order."], "caution": "Some of these results are doubtful; see the notes after them.", "structure": {"cell": {"a": 3.859, "c": 3.503}, "sites": [["Fe", "1a", 0, 0, 0], ["Co", "1c", 0.5, 0.5, 0], ["Ir", "2e", 0, 0.5, 0.5]], "relaxed_in": "r²SCAN", "starting_structure": "a calculated one from the Alexandria database"}, "values": {"magnetic_order": "antiferromagnetic", "kind_of_order_is_decided_in_this_method": true, "net_moment_μB_per_formula_unit": 0.0, "site_moments_μB": {"Fe": [3.19, -3.19], "Co": [2.06, -2.06]}, "with_spin_orbit": {"sizes_of_spin_moments_μB": {"Fe": 3.18, "Co": 2.04}}, "without_it_on_the_same_k_points": {"sizes_of_spin_moments_μB": {"Fe": 3.19, "Co": 2.06}}, "list_of_orders": [{"order": "the ground state's order (spins opposed in half of the Co–Fe pairs at 2.69 Å, none of the Fe–Fe pairs at 3.62 Å, none of the Co–Co pairs at 3.62 Å, all of the Fe–Fe pairs at 3.81 Å and all of the Co–Co pairs at 3.81 Å)", "energy_meV_per_magnetic_atom": -120}, {"order": "spins opposed in half of the Co–Fe pairs at 2.69 Å, none of the Fe–Fe pairs at 3.62 Å, all of the Co–Co pairs at 3.62 Å, all of the Fe–Fe pairs at 3.81 Å and none of the Co–Co pairs at 3.81 Å", "energy_meV_per_magnetic_atom": -97}, {"order": "spins opposed in none of the Co–Fe pairs at 2.69 Å, all of the Fe–Fe pairs at 3.62 Å, all of the Co–Co pairs at 3.62 Å, none of the Fe–Fe pairs at 3.81 Å and none of the Co–Co pairs at 3.81 Å", "energy_meV_per_magnetic_atom": -87}, {"order": "spins opposed in all of the Co–Fe pairs at 2.69 Å, all of the Fe–Fe pairs at 3.62 Å, all of the Co–Co pairs at 3.62 Å, none of the Fe–Fe pairs at 3.81 Å and none of the Co–Co pairs at 3.81 Å", "energy_meV_per_magnetic_atom": -59}, {"order": "parallel spins", "energy_meV_per_magnetic_atom": 0}, {"order": "Co opposed to Fe (spins opposed in all of the Co–Fe pairs at 2.69 Å, none of the Fe–Fe pairs at 3.62 Å, none of the Co–Co pairs at 3.62 Å, none of the Fe–Fe pairs at 3.81 Å and none of the Co–Co pairs at 3.81 Å)", "energy_meV_per_magnetic_atom": 112}]}, "ground_state": {"method": "r²SCAN", "program": "dft", "energy_above_hull_meV_per_atom": 64}, "notes_on_the_results": {"notes": ["By their coarse meshes of k-points, the list's energies can be several meV off.", "Spins are opposed in half of the Co–Fe pairs at 2.73 Å and in none of the Co–Co pairs at 3.50 Å. The spins form alternating (110) layers, 2.7 Å apart.", "This is the lowest state found from 13 collinear starts. The list's distances and energies, per Fe or Co atom, are from rougher runs with fewer k-points, on the structure relaxed from parallel spins. With the two compared states relaxed and with the full k-points, this state lies 127 meV per Fe or Co atom below parallel spins. The list leaves out further states, from −43 up.", "In its magnetic order, a distortion strains the crystal by up to 0.4%, which is averaged out in the structure that is given."]}}